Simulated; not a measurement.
{"formula": "BiGaS3", "space_group": "Ama2", "property": "dielectric response", "method": {"name": "r²SCAN perturbation theory for the field, and r²SCAN+rVV10 finite displacements for the vibrations, at 0 K", "program": "dft", "known_error": "In our tests of r²SCAN on salts of Pb or Bi, without spin–orbit coupling, the static permittivity was typically 17% from the measured one and up to 68% (12 crystals), and no electronic permittivity under 10 was compared with a measurement."}, "notes": ["r²SCAN can greatly overstate the polar distortion of a salt of Pb or Bi, and the frequencies and the static permittivity may then be well off.", "The indices and the reflectance, at normal incidence, hold well below the gap and above the vibrations, and the polarisability is by Clausius and Mossotti's relation. A single permittivity is a mean over directions, and the single index and the reflectance follow from the mean electronic permittivity. The principal indices are listed lowest first, and the birefringence is their spread.", "Tensors have x along a and y in the plane of a and b, and a Born tensor is that of the atom at its site's listed position, with a row for each direction of the field. An element's sites are numbered in the structure's order.", "The listed frequencies are harmonic, at Γ and transverse, with each degenerate set given once. Stability away from Γ wasn't calculated.", "The remaining notes are on the crystal's structure and ground state.", "Without spin–orbit coupling, the gap in r²SCAN+rVV10 of a compound of Pb, Bi or Po can be far wider than the real one, as it is in PbTe and Bi₂Te₃.", "With spin–orbit coupling a gap in r²SCAN+rVV10 is usually too narrow, so it needn't be nearer the real one than the gap without."], "caution": "Some of these results are doubtful; see the notes after them.", "values": {"static_permittivity": 15.7, "electronic_permittivity": 6.84, "ionic_permittivity": 8.87, "refractive_index": 2.62, "principal_refractive_indices": [2.342, 2.684, 2.799], "birefringence": 0.457, "reflectance_below_the_gap": 0.2, "electronic_polarisability_Å3_per_formula_unit": 20.1, "static_permittivity_tensor": [[24.3, 0, 0], [0, 7.26, 0], [0, 0, 15.6]], "electronic_permittivity_tensor": [[7.84, 0, 0], [0, 5.49, 0], [0, 0, 7.2]], "born_charges_e": [{"site": "Bi", "mean": 4.14, "tensor": [[5.44, 0, 0], [0, 2.91, 0.1], [0, 0.24, 4.06]]}, {"site": "Ga", "mean": 2.56, "tensor": [[2.85, 0, 0], [0, 1.2, -0.12], [0, -0.78, 3.62]]}, {"site": "S1", "mean": -2.0, "tensor": [[-2.6, 0, 0], [0, -1.25, -0.7], [0, -0.72, -2.15]]}, {"site": "S2", "mean": -2.48, "tensor": [[-2.84, 0, 0], [0, -2.1, -0.54], [0, -0.73, -2.51]]}, {"site": "S3", "mean": -2.21, "tensor": [[-2.85, 0, 0], [0, -0.77, -0.61], [0, -0.79, -3.01]]}], "infrared_active_frequencies_cm-1": [32, 59, 79, 80, 82, 123, 132, 153, 199, 199, 214, 216, 226, 269, 271, 276, 293, 304, 334, 338, 370, 376], "permittivity_that_each_adds": [0.01, 0.42, 0.11, 1.48, 0.09, 0.09, 0.03, 3.46, 1.72, 0.0, 0.18, 0.16, 0.01, 0.16, 0.07, 0.36, 0.07, 0.0, 0.16, 0.01, 0.28, 0.01], "other_optical_frequencies_cm-1": [17, 78, 147, 215, 284], "highest_polar_longitudinal_frequency_cm-1": 399}, "structure": {"cell": {"a": 3.872, "b": 21.377, "c": 6.173}, "sites": [["Bi", "4b", 0.25, 0.1625, 0], ["Ga", "4b", 0.25, 0.3874, 0.0495], ["S", "4b", 0.25, 0.0693, 0.7074], ["S", "4b", 0.25, 0.2904, 0.2044], ["S", "4b", 0.25, 0.4103, 0.6973]], "relaxed_in": "r²SCAN+rVV10", "starting_structure": "a calculated one from the Alexandria database"}, "ground_state": {"method": "r²SCAN+rVV10", "program": "dft", "energy_above_hull_meV_per_atom": 43, "magnetic_order": "none"}, "notes_on_the_results": {"notes": ["Light that passes straight through the layers has indices of 2.684 and 2.799, which differ by 0.115.", "For a field straight across the layers the static permittivity is 7.26. Of the 8.87 that the ions add to the mean permittivity, 3.46 comes from the vibration at 153 cm⁻¹ (kinetic energy 80% S and 15% Ga), 1.72 from that at 199 cm⁻¹ (83% S and 15% Bi) and 1.48 from that at 80 cm⁻¹ (46% Ga, 38% Bi and 17% S). The lowest vibration that adds 0.1 or more is at 59 cm⁻¹ (80% Bi and 18% S), and adds 0.42. The polar vibrations' mean frequency, weighted by what each adds and taken over inverse squares, is 121 cm⁻¹.", "The lowest optical vibration's kinetic energy is 62% Bi, 23% S and 14% Ga, and the highest one's 70% S and 29% Ga.", "The lowest frequency is too near zero to tell whether the crystal would distort, since for such a vibration a real one under 20 cm⁻¹ can't be told from an imaginary one.", "In this method a strain lowers the structure's energy, so it is mechanically unstable, and these values are for it undistorted.", "The remaining notes are on the crystal's structure and ground state.", "Learned potentials relaxed some other structures of this formula and put them higher, and DFT didn't calculate them, so one may still be lower."]}, "run_times": {"this_property": ["r²SCAN+rVV10 finite-difference Γ-point phonons with their ground state (10 atoms, 60 k-points): 64 s on 16 vCPUs (AMD EPYC).", "r²SCAN DFPT permittivity and Born charges with their ground state (10 atoms, 60 k-points, further k-points of its own for the field's response): 22 s on 16 vCPUs (AMD EPYC).", "Together these used 23 vCPU-minutes."]}}